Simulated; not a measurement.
{"material": "W on CdSe(0001)", "family": "semiconductors under one contact", "design": {"semiconductor": "CdSe", "face": "(0001)", "contact": "W"}, "name": "W on CdSe(0001)", "semiconductor": "CdSe", "semiconductor_face": "(0001)", "contact": "W", "contact_structure": "bcc", "contact_space_group": "Im-3m", "spin": "none, so any magnetic order is left out", "terminating_element": null, "segregated_element": null, "method": "Periodic cells of alternating semiconductor and contact, each with two interfaces and its own orientation of the contact, which takes the strain. The learned potential PET-MAD chose each cell's endings and arrangement. Our DFT code then relaxed all but the semiconductor's middle in r²SCAN (PAW, 480 eV). A barrier joins r²SCAN's Fermi level to the bulk's HSE06 band edges through the electrostatic potential in that middle, with spin–orbit coupling in the valence edge. It is the named face's, and the interface energy is the mean of that face's and the opposite one's. The interface energy is against the bulk semiconductor and the strained contact, whose strain energy is the learned potential's, at the chemical potentials given, and against the pure element for any added atoms. A relaxation has settled once its forces are under 0.12 eV/Å and the next step promises under 0.03 eV, or once they are under 0.35 eV/Å and two steps have gained under 0.03 eV.", "check_against_measurements": {"summary": "The calculated electron barriers were compared with 84 published values, for cleanly laid metals and a few silicides on 16 semiconductors, and their difference between two semiconductors under one contact was 0.42 eV off (root mean square), or 0.38 eV without two partly finished cases. Diamond, SiC, GaN and ZnO were then set aside, as their barriers had been 0.6 to 1.2 eV off in separate checks of changing the contact, and on the other eleven it was 0.30 eV off, against 0.58 eV for predicting none, with barriers that were 0.16 eV too low on average, and nearly 0.4 eV on ZnS, ZnTe and CdTe. The difference between two contacts on one III–V crystal was worse than predicting none, and so was that between two nitrides or other such compounds on Si or Ge. On Ge, counting a later comparison, six of the seven contacts that were calculated under 0.35 eV measure 0.49 to 0.60. The ordered alloys, InAs, GaSb, AlSb, AlP, BP, BAs, BeTe, CdSe, the polar faces of CdS, compound contacts on any of these but Si and Ge, hole barriers, interface energies and the effect of changing the face are unchecked.", "properties": {"electron barrier": {"bar": "missed, with an error in a change of 0.42 eV, against a bar of 0.40 and 1.50 for predicting no change, once two partly finished cases are counted", "least_change_taken_as_resolved": "0.45 eV"}}, "failed": {"a barrier's change between two contacts on one III–V crystal": "an error in a change of 0.22 eV, against a bar of 0.40 and 0.17 for predicting no change", "a barrier's change between two nitrides or other such compounds on Si or Ge": "an error in a change of 0.36 eV, against a bar of 0.40 and 0.26 for predicting no change"}}, "notes": ["every interface is clean and at 0 K; the search lets the outer 3 to 4 Å of each crystal mix, which for a reactive metal can take up most or all of the contact, as that may be only 11 Å thick", "the search is short and can miss the lowest arrangement, and the barriers have no image lowering or band bending", "VASP supplied the band edges' small steps from the k-mesh to the true extrema, and the spin–orbit shift", "the search could add or remove outer atoms, so the element that meets the contact needn't be the one that usually ends this face", "the k-mesh is shifted to leave out the zone's centre, so states at a band's very edge aren't sampled; a negative barrier means that the Fermi level lies in the band, and its size is rough"], "caution": "Some of these results are doubtful; see the notes after them.", "electron_barrier_eV": -0.58, "hole_barrier_eV": 2.0, "hse06_band_gap_eV": 1.41, "interface_energy_J_per_m2": 1.81, "values_are": "means over the cells", "cells_without_a_result": 0, "barrier_standard_error_eV": 0.19, "barrier_standard_error_is": "from these cells' scatter", "chemical_potentials_against_the_elements_eV": {"Cd": -0.76, "Se": -0.76, "W": 0.0}, "cells": [{"contact_face": "(110)", "contact_strains_percent": [1.8, -3.0], "area_angstrom2": 98.1, "formula": "Cd41Se49W84", "electron_barrier_eV": -0.79, "hole_barrier_eV": 2.21, "interface_energy_J_per_m2": 1.77, "k_mesh": [4, 2, 1], "largest_force_eV_per_angstrom": 0.256, "relaxation_settled": true, "thickest_mixed_layer_angstrom": 0.0, "contact_atoms": 84, "contact_atoms_over_3.6_angstrom_from_the_semiconductors": 56, "structure_from_the_learned_potential": {"lattice_angstrom": [[-8.692, 0.0, 0.0], [2.173, -11.292, 0.0], [-4.022, 2.801, 39.407]], "species": ["W", "W", "W", "W", "W", "W", "W", "W", "W", "W", "W", "W", "W", "W", "W", "W", "W", "W", "W", "W", "W", "W", "W", "W", "W", "W", "W", "W", "Se", "Se", "Se", "Se", "Se", "Se", "Cd", "Cd", "Cd", "Cd", "Cd", "Se", "Se", "Se", "Se", "Se", "Se", "Cd", "Cd", "Cd", "Cd", "Cd", "Cd", "Se", "Se", "Se", "Se", "Se", "Se", "Cd", "Cd", "Cd", "Cd", "Cd", "Cd", "Se", "Se", "Se", "Se", "Se", "Se", "Cd", "Cd", "Cd", "Cd", "Cd", "Cd", "Se", "Se", "Se", "Se", "Se", "Se", "Cd", "Cd", "Cd", "Cd", "Cd", "Cd", "Se", "Se", "Se", "Se", "Se", "Se", "Cd", "Cd", "Cd", "Cd", "Cd", "Cd", "Se", "Se", "Se", "Se", "Se", "Se", "Cd", "Cd", "Cd", "Cd", "Cd", "Cd", "Se", "Se", "Se", "Se", "Se", "Se", "Se", "W", "W", "W", "W", "W", "W", "W", "W", "W", "W", "W", "W", "W", "W", "W", "W", "W", "W", "W", "W", "W", "W", "W", "W", "W", "W", "W", "W", "W", "W", "W", "W", "W", "W", "W", "W", "W", "W", "W", "W", "W", "W", "W", "W", "W", "W", "W", "W", "W", "W", "W", "W", "W", "W", "W", "W"], "cartesian_positions_angstrom": [[-1.499, -9.913, -16.644], [-1.508, -6.662, -16.646], [0.659, -5.08, -16.624], [0.665, -8.334, -16.621], [-8.025, -1.829, -16.59], [-5.864, -6.692, -16.615], [-3.685, -1.894, -16.597], [-3.682, -8.303, -16.603], [-3.686, -5.084, -16.59], [-5.859, -9.91, -16.577], [-1.509, -3.451, -16.564], [-5.858, -0.249, -16.572], [-5.862, -3.464, -16.554], [-1.498, -0.248, -16.545], [0.697, -6.722, -14.488], [-3.735, -6.687, -14.455], [0.647, -3.412, -14.41], [-3.606, -9.906, -14.423], [-3.685, -0.257, -14.448], [-1.493, -8.182, -14.388], [-1.507, -1.837, -14.308], [-5.849, -1.852, -14.31], [-5.861, -5.095, -14.304], [-1.5, -5.077, -14.297], [-3.686, -3.508, -14.311], [0.593, -9.919, -14.296], [-5.869, -8.323, -14.289], [-8.038, -0.161, -14.266], [-1.561, -9.889, -12.55], [0.649, -5.156, -12.51], [-7.64, -1.904, -12.39], [-2.243, -6.729, -12.378], [-3.919, -1.717, -12.401], [-4.913, -9.851, -12.32], [0.828, -8.137, -11.902], [-2.048, -3.841, -11.792], [-5.004, -6.926, -11.828], [1.232, -11.144, -11.732], [-5.426, -4.014, -11.696], [0.028, -7.568, -9.433], [-4.416, -7.505, -9.315], [2.004, -11.329, -9.247], [-6.361, -3.704, -9.27], [-2.277, -11.256, -9.432], [-2.054, -3.747, -9.238], [-6.556, -8.807, -8.376], [0.172, -5.07, -8.436], [-2.182, -8.852, -8.435], [-4.242, -5.044, -8.357], [-6.513, -1.153, -8.407], [-2.422, -1.178, -8.361], [-6.519, -8.782, -5.757], [0.0, -5.018, -5.757], [-2.173, -8.782, -5.757], [-4.346, -5.018, -5.757], [-6.519, -1.255, -5.757], [-2.173, -1.255, -5.757], [-4.346, -7.528, -4.877], [-6.519, -3.764, -4.877], [0.0, -7.528, -4.877], [-2.173, -3.764, -4.877], [-4.346, 0.0, -4.877], [0.0, 0.0, -4.877], [-4.346, -7.528, -2.212], [-6.519, -3.764, -2.212], [0.0, -7.528, -2.212], [-2.173, -3.764, -2.212], [-4.346, 0.0, -2.212], [0.0, 0.0, -2.212], [-6.519, -8.782, -1.332], [0.0, -5.018, -1.332], [-2.173, -8.782, -1.332], [-4.346, -5.018, -1.332], [-6.519, -1.255, -1.332], [-2.173, -1.255, -1.332], [-6.519, -8.782, 1.332], [0.0, -5.018, 1.332], [-2.173, -8.782, 1.332], [-4.346, -5.018, 1.332], [-6.519, -1.255, 1.332], [-2.173, -1.255, 1.332], [-4.346, -7.528, 2.212], [-6.519, -3.764, 2.212], [0.0, -7.528, 2.212], [-2.173, -3.764, 2.212], [-4.346, 0.0, 2.212], [0.0, 0.0, 2.212], [-4.346, -7.528, 4.877], [-6.519, -3.764, 4.877], [0.0, -7.528, 4.877], [-2.173, -3.764, 4.877], [-4.346, 0.0, 4.877], [0.0, 0.0, 4.877], [-6.519, -8.782, 5.757], [0.0, -5.018, 5.757], [-2.173, -8.782, 5.757], [-4.346, -5.018, 5.757], [-6.519, -1.255, 5.757], [-2.173, -1.255, 5.757], [-6.447, -8.855, 8.476], [-0.111, -5.0, 8.451], [-2.07, -8.715, 8.457], [-4.47, -5.031, 8.427], [-6.412, -1.222, 8.452], [-2.235, -1.263, 8.486], [-6.62, -3.723, 9.176], [-4.301, -7.536, 9.198], [2.18, -11.405, 9.194], [-2.306, -3.78, 9.247], [-2.13, -11.163, 9.404], [0.13, -7.499, 9.26], [0.118, -10.346, 11.793], [-3.703, -7.115, 11.86], [-7.192, -3.877, 11.872], [-8.254, -0.758, 11.868], [0.956, -7.147, 11.912], [-3.065, -3.726, 11.911], [-3.244, -10.465, 11.988], [-1.233, -0.631, 13.754], [-5.56, -7.141, 13.75], [1.011, -8.866, 13.751], [-5.464, -10.386, 13.757], [-1.165, -7.105, 13.788], [-5.489, -3.888, 13.804], [-1.178, -3.87, 13.804], [-3.347, -5.495, 13.789], [-7.682, -2.283, 13.792], [-7.707, -5.458, 13.813], [-1.285, -10.348, 13.838], [-3.363, -8.672, 13.84], [-3.352, -2.234, 13.92], [-5.498, -0.759, 13.948], [-1.18, -5.513, 15.99], [-5.528, -5.518, 15.998], [-1.184, -8.721, 16.012], [-5.54, -8.72, 16.005], [-1.164, -2.286, 16.034], [0.985, -10.368, 16.037], [-7.721, -0.654, 16.045], [0.991, -7.139, 16.029], [-3.349, -3.887, 16.067], [-3.365, -7.114, 16.056], [-7.7, -3.894, 16.068], [-3.373, -10.357, 16.082], [-5.541, -2.325, 16.095], [-3.352, -0.648, 16.098], [-1.181, -0.664, 18.304], [-5.54, -0.666, 18.321], [-3.353, -2.282, 18.309], [-1.184, -3.897, 18.296], [-7.711, -2.282, 18.308], [-5.531, -3.899, 18.301], [-3.355, -5.512, 18.284], [-1.185, -7.122, 18.292], [0.984, -5.515, 18.28], [-5.534, -7.125, 18.285], [-3.36, -8.731, 18.296], [-1.187, -10.341, 18.308], [0.985, -8.731, 18.287], [-5.537, -10.344, 18.301], [-1.187, -2.279, 20.56], [-5.535, -2.274, 20.562], [-3.356, -3.894, 20.544], [-1.183, -5.513, 20.556], [-7.711, -3.889, 20.55], [-5.536, -5.508, 20.54], [-3.355, -7.124, 20.556], [-1.186, -8.731, 20.571], [0.985, -7.122, 20.546], [-5.532, -8.736, 20.558], [-3.36, -10.342, 20.573], [-3.356, -0.658, 20.568], [0.987, -10.344, 20.561], [-7.711, -0.663, 20.574]]}, "structure_relaxed_in_r2scan": {"lattice_angstrom": [[-8.692, 0.0, 0.0], [2.173, -11.292, 0.0], [-4.003, 2.793, 39.424]], "species": ["W", "W", "W", "W", "W", "W", "W", "W", "W", "W", "W", "W", "W", "W", "W", "W", "W", "W", "W", "W", "W", "W", "W", "W", "W", "W", "W", "W", "Se", "Se", "Se", "Se", "Se", "Se", "Cd", "Cd", "Cd", "Cd", "Cd", "Se", "Se", "Se", "Se", "Se", "Se", "Cd", "Cd", "Cd", "Cd", "Cd", "Cd", "Se", "Se", "Se", "Se", "Se", "Se", "Cd", "Cd", "Cd", "Cd", "Cd", "Cd", "Se", "Se", "Se", "Se", "Se", "Se", "Cd", "Cd", "Cd", "Cd", "Cd", "Cd", "Se", "Se", "Se", "Se", "Se", "Se", "Cd", "Cd", "Cd", "Cd", "Cd", "Cd", "Se", "Se", "Se", "Se", "Se", "Se", "Cd", "Cd", "Cd", "Cd", "Cd", "Cd", "Se", "Se", "Se", "Se", "Se", "Se", "Cd", "Cd", "Cd", "Cd", "Cd", "Cd", "Se", "Se", "Se", "Se", "Se", "Se", "Se", "W", "W", "W", "W", "W", "W", "W", "W", "W", "W", "W", "W", "W", "W", "W", "W", "W", "W", "W", "W", "W", "W", "W", "W", "W", "W", "W", "W", "W", "W", "W", "W", "W", "W", "W", "W", "W", "W", "W", "W", "W", "W", "W", "W", "W", "W", "W", "W", "W", "W", "W", "W", "W", "W", "W", "W"], "cartesian_positions_angstrom": [[-1.528, -9.901, -16.673], [-1.525, -6.652, -16.668], [0.628, -5.076, -16.642], [0.63, -8.329, -16.644], [-8.065, -1.825, -16.61], [-5.908, -6.675, -16.635], [-3.711, -1.886, -16.63], [-3.716, -8.293, -16.624], [-3.71, -5.08, -16.626], [-5.894, -9.887, -16.607], [-1.528, -3.434, -16.591], [-5.897, -0.24, -16.603], [-5.894, -3.456, -16.573], [-1.533, -0.243, -16.561], [0.68, -6.705, -14.494], [-3.761, -6.666, -14.487], [0.606, -3.422, -14.388], [-3.65, -9.903, -14.455], [-3.751, -0.242, -14.46], [-1.548, -8.205, -14.423], [-1.557, -1.832, -14.319], [-5.88, -1.859, -14.38], [-5.873, -5.08, -14.326], [-1.552, -5.077, -14.352], [-3.717, -3.491, -14.357], [0.57, -9.908, -14.319], [-5.909, -8.34, -14.354], [-8.066, -0.19, -14.281], [-1.645, -9.888, -12.566], [0.769, -5.197, -12.498], [-7.602, -1.889, -12.391], [-2.261, -6.697, -12.426], [-3.531, -1.735, -12.422], [-4.999, -9.831, -12.378], [0.745, -8.188, -11.945], [-1.833, -3.876, -11.811], [-5.056, -6.863, -11.88], [1.184, -11.133, -11.73], [-5.338, -3.93, -11.757], [0.019, -7.568, -9.42], [-4.423, -7.522, -9.338], [2.028, -11.338, -9.217], [-6.34, -3.709, -9.279], [-2.26, -11.276, -9.423], [-2.039, -3.769, -9.23], [-6.56, -8.812, -8.4], [0.188, -5.069, -8.46], [-2.191, -8.849, -8.478], [-4.243, -5.069, -8.385], [-6.518, -1.168, -8.436], [-2.39, -1.198, -8.386], [-6.519, -8.782, -5.757], [0.0, -5.018, -5.757], [-2.173, -8.782, -5.757], [-4.346, -5.018, -5.757], [-6.519, -1.255, -5.757], [-2.173, -1.255, -5.757], [-4.346, -7.528, -4.877], [-6.519, -3.764, -4.877], [0.0, -7.528, -4.877], [-2.173, -3.764, -4.877], [-4.346, 0.0, -4.877], [0.0, 0.0, -4.877], [-4.346, -7.528, -2.212], [-6.519, -3.764, -2.212], [0.0, -7.528, -2.212], [-2.173, -3.764, -2.212], [-4.346, 0.0, -2.212], [0.0, 0.0, -2.212], [-6.519, -8.782, -1.332], [0.0, -5.018, -1.332], [-2.173, -8.782, -1.332], [-4.346, -5.018, -1.332], [-6.519, -1.255, -1.332], [-2.173, -1.255, -1.332], [-6.519, -8.782, 1.332], [0.0, -5.018, 1.332], [-2.173, -8.782, 1.332], [-4.346, -5.018, 1.332], [-6.519, -1.255, 1.332], [-2.173, -1.255, 1.332], [-4.346, -7.528, 2.212], [-6.519, -3.764, 2.212], [0.0, -7.528, 2.212], [-2.173, -3.764, 2.212], [-4.346, 0.0, 2.212], [0.0, 0.0, 2.212], [-4.346, -7.528, 4.877], [-6.519, -3.764, 4.877], [0.0, -7.528, 4.877], [-2.173, -3.764, 4.877], [-4.346, 0.0, 4.877], [0.0, 0.0, 4.877], [-6.519, -8.782, 5.757], [0.0, -5.018, 5.757], [-2.173, -8.782, 5.757], [-4.346, -5.018, 5.757], [-6.519, -1.255, 5.757], [-2.173, -1.255, 5.757], [-6.461, -8.864, 8.456], [-0.054, -5.009, 8.425], [-2.08, -8.739, 8.422], [-4.428, -5.047, 8.406], [-6.334, -1.185, 8.433], [-2.186, -1.29, 8.452], [-6.561, -3.691, 9.174], [-4.308, -7.563, 9.211], [2.228, -11.422, 9.194], [-2.246, -3.811, 9.274], [-2.003, -11.164, 9.537], [0.092, -7.524, 9.288], [0.082, -10.349, 11.763], [-3.629, -7.124, 11.843], [-7.152, -3.85, 11.835], [-8.252, -0.723, 11.868], [0.868, -7.116, 11.906], [-3.098, -3.709, 11.898], [-3.262, -10.491, 11.987], [-1.248, -0.643, 13.783], [-5.574, -7.142, 13.743], [1.013, -8.833, 13.748], [-5.508, -10.376, 13.782], [-1.166, -7.083, 13.776], [-5.498, -3.863, 13.801], [-1.211, -3.882, 13.824], [-3.375, -5.508, 13.782], [-7.72, -2.281, 13.764], [-7.732, -5.41, 13.802], [-1.287, -10.328, 13.833], [-3.365, -8.669, 13.831], [-3.366, -2.239, 13.922], [-5.494, -0.735, 13.961], [-1.196, -5.508, 15.988], [-5.54, -5.51, 15.976], [-1.19, -8.71, 15.996], [-5.539, -8.711, 15.995], [-1.172, -2.293, 16.033], [0.979, -10.367, 16.026], [-7.724, -0.643, 16.051], [0.975, -7.136, 16.017], [-3.357, -3.872, 16.07], [-3.375, -7.113, 16.05], [-7.709, -3.886, 16.066], [-3.379, -10.364, 16.088], [-5.556, -2.322, 16.079], [-3.367, -0.629, 16.093], [-1.192, -0.652, 18.304], [-5.544, -0.655, 18.322], [-3.365, -2.284, 18.293], [-1.192, -3.885, 18.302], [-7.716, -2.286, 18.294], [-5.542, -3.898, 18.308], [-3.37, -5.51, 18.28], [-1.195, -7.112, 18.284], [0.974, -5.515, 18.26], [-5.546, -7.124, 18.283], [-3.368, -8.725, 18.285], [-1.191, -10.336, 18.303], [0.98, -8.724, 18.283], [-5.552, -10.343, 18.294], [-1.197, -2.284, 20.554], [-5.543, -2.282, 20.544], [-3.364, -3.887, 20.54], [-1.194, -5.511, 20.544], [-7.72, -3.884, 20.544], [-5.553, -5.509, 20.528], [-3.364, -7.124, 20.545], [-1.199, -8.725, 20.563], [0.972, -7.122, 20.541], [-5.537, -8.729, 20.558], [-3.37, -10.344, 20.563], [-3.363, -0.653, 20.567], [0.974, -10.351, 20.556], [-7.716, -0.652, 20.562]]}}, {"contact_face": "(110)", "contact_strains_percent": [5.6, -3.0], "area_angstrom2": 65.4, "formula": "Cd27Se34W54", "electron_barrier_eV": -0.75, "hole_barrier_eV": 2.17, "interface_energy_J_per_m2": 1.64, "k_mesh": [4, 4, 1], "largest_force_eV_per_angstrom": 0.096, "relaxation_settled": true, "thickest_mixed_layer_angstrom": 0.0, "contact_atoms": 54, "contact_atoms_over_3.6_angstrom_from_the_semiconductors": 36, "structure_from_the_learned_potential": {"lattice_angstrom": [[0.0, 7.528, 0.0], [-8.692, 0.0, 0.0], [1.02, 2.936, 39.263]], "species": ["W", "W", "W", "W", "W", "W", "W", "W", "W", "W", "W", "W", "W", "W", "W", "W", "W", "W", "Se", "Se", "Se", "Se", "Cd", "Cd", "Cd", "Se", "Se", "Se", "Se", "Cd", "Cd", "Cd", "Cd", "Se", "Se", "Se", "Se", "Cd", "Cd", "Cd", "Cd", "Se", "Se", "Se", "Se", "Cd", "Cd", "Cd", "Cd", "Se", "Se", "Se", "Se", "Cd", "Cd", "Cd", "Cd", "Se", "Se", "Se", "Se", "Cd", "Cd", "Cd", "Cd", "Se", "Se", "Se", "Se", "Cd", "Cd", "Cd", "Cd", "Se", "Se", "Se", "Se", "Se", "Se", "W", "W", "W", "W", "W", "W", "W", "W", "W", "W", "W", "W", "W", "W", "W", "W", "W", "W", "W", "W", "W", "W", "W", "W", "W", "W", "W", "W", "W", "W", "W", "W", "W", "W", "W", "W"], "cartesian_positions_angstrom": [[-7.339, 6.969, -16.633], [-0.599, 4.436, -16.601], [-5.369, 1.99, -16.6], [-8.304, 1.954, -16.576], [-4.458, 6.991, -16.555], [-6.385, 4.482, -16.564], [-3.462, 4.495, -16.548], [-2.512, 1.95, -16.538], [-1.546, 6.977, -16.546], [-6.39, 0.736, -14.461], [-8.396, 5.657, -14.424], [-7.319, 3.186, -14.426], [-0.498, 0.639, -14.4], [-2.576, 5.732, -14.383], [-4.501, 3.294, -14.382], [-5.473, 5.751, -14.339], [-1.596, 3.189, -14.299], [-3.487, 0.747, -14.298], [-7.45, 7.035, -12.553], [-5.165, 1.736, -12.465], [-8.63, 4.04, -12.434], [-1.802, 1.327, -12.391], [-2.74, 4.079, -11.801], [-3.897, 6.744, -11.817], [-5.846, 4.427, -11.742], [-4.338, 7.462, -9.31], [-6.505, 3.819, -9.292], [-0.028, 0.011, -9.441], [-2.228, 3.807, -9.262], [-6.635, 6.363, -8.397], [-8.719, 2.416, -8.454], [-2.083, 6.357, -8.377], [-4.372, 2.48, -8.415], [-6.519, 6.273, -5.757], [-8.692, 2.509, -5.757], [-2.173, 6.273, -5.757], [-4.346, 2.509, -5.757], [-4.346, 0.0, -4.877], [-6.519, 3.764, -4.877], [0.0, 0.0, -4.877], [-2.173, 3.764, -4.877], [-4.346, 0.0, -2.212], [-6.519, 3.764, -2.212], [0.0, 0.0, -2.212], [-2.173, 3.764, -2.212], [-6.519, 6.273, -1.332], [-8.692, 2.509, -1.332], [-2.173, 6.273, -1.332], [-4.346, 2.509, -1.332], [-6.519, 6.273, 1.332], [-8.692, 2.509, 1.332], [-2.173, 6.273, 1.332], [-4.346, 2.509, 1.332], [-4.346, 0.0, 2.212], [-6.519, 3.764, 2.212], [0.0, 0.0, 2.212], [-2.173, 3.764, 2.212], [-4.346, 0.0, 4.877], [-6.519, 3.764, 4.877], [0.0, 0.0, 4.877], [-2.173, 3.764, 4.877], [-6.519, 6.273, 5.757], [-8.692, 2.509, 5.757], [-2.173, 6.273, 5.757], [-4.346, 2.509, 5.757], [-6.574, 6.299, 8.449], [-8.682, 2.516, 8.477], [-2.172, 6.272, 8.431], [-4.345, 2.467, 8.462], [-2.18, 3.773, 9.211], [-6.507, 3.791, 9.203], [-4.378, -0.046, 9.244], [-0.042, 7.531, 9.383], [-3.921, 6.698, 11.853], [-6.638, 0.794, 11.864], [-8.662, 5.556, 11.869], [-1.098, 0.906, 11.875], [-5.919, 3.96, 11.89], [-2.624, 3.662, 12.016], [-4.315, 4.872, 13.667], [-8.249, 7.433, 13.662], [-2.489, 7.429, 13.785], [-6.318, 2.376, 13.811], [-5.339, 7.408, 13.828], [-7.252, 4.884, 13.832], [-1.413, 4.969, 13.852], [-0.632, 2.434, 13.856], [-3.44, 2.341, 13.996], [-6.31, 6.146, 15.994], [-1.454, 1.143, 16.02], [-8.235, 3.653, 16.014], [-7.297, 1.128, 16.016], [-3.411, 6.142, 16.025], [-0.513, 6.172, 16.033], [-5.351, 3.651, 16.036], [-2.48, 3.646, 16.048], [-4.412, 1.104, 16.064], [-1.483, 4.897, 18.25], [-0.528, 2.389, 18.25], [-8.25, 7.403, 18.234], [-4.384, 4.896, 18.236], [-3.414, 2.385, 18.264], [-2.455, 7.405, 18.247], [-7.286, 4.892, 18.241], [-6.322, 2.386, 18.239], [-5.354, 7.403, 18.248], [-2.45, 3.64, 20.487], [-1.496, 1.13, 20.479], [-0.526, 6.145, 20.474], [-5.354, 3.644, 20.46], [-4.381, 1.133, 20.475], [-3.419, 6.155, 20.474], [-8.258, 3.637, 20.467], [-7.291, 1.126, 20.464], [-6.315, 6.147, 20.459]]}, "structure_relaxed_in_r2scan": {"lattice_angstrom": [[0.0, 7.528, 0.0], [-8.692, 0.0, 0.0], [1.041, 2.935, 39.285]], "species": ["W", "W", "W", "W", "W", "W", "W", "W", "W", "W", "W", "W", "W", "W", "W", "W", "W", "W", "Se", "Se", "Se", "Se", "Cd", "Cd", "Cd", "Se", "Se", "Se", "Se", "Cd", "Cd", "Cd", "Cd", "Se", "Se", "Se", "Se", "Cd", "Cd", "Cd", "Cd", "Se", "Se", "Se", "Se", "Cd", "Cd", "Cd", "Cd", "Se", "Se", "Se", "Se", "Cd", "Cd", "Cd", "Cd", "Se", "Se", "Se", "Se", "Cd", "Cd", "Cd", "Cd", "Se", "Se", "Se", "Se", "Cd", "Cd", "Cd", "Cd", "Se", "Se", "Se", "Se", "Se", "Se", "W", "W", "W", "W", "W", "W", "W", "W", "W", "W", "W", "W", "W", "W", "W", "W", "W", "W", "W", "W", "W", "W", "W", "W", "W", "W", "W", "W", "W", "W", "W", "W", "W", "W", "W", "W"], "cartesian_positions_angstrom": [[-7.342, 6.969, -16.648], [-0.608, 4.438, -16.618], [-5.389, 1.977, -16.632], [-8.329, 1.948, -16.591], [-4.467, 6.986, -16.602], [-6.397, 4.475, -16.594], [-3.479, 4.486, -16.579], [-2.529, 1.951, -16.569], [-1.568, 6.975, -16.561], [-6.405, 0.715, -14.482], [-8.382, 5.662, -14.434], [-7.316, 3.184, -14.452], [-0.518, 0.636, -14.423], [-2.594, 5.706, -14.4], [-4.52, 3.277, -14.452], [-5.472, 5.722, -14.362], [-1.555, 3.216, -14.304], [-3.493, 0.718, -14.35], [-7.487, 7.074, -12.562], [-5.123, 1.751, -12.509], [-8.576, 4.007, -12.447], [-1.85, 1.354, -12.45], [-2.694, 4.187, -11.835], [-3.935, 6.732, -11.837], [-5.828, 4.455, -11.767], [-4.336, 7.473, -9.292], [-6.495, 3.809, -9.281], [-0.019, 0.008, -9.409], [-2.219, 3.805, -9.27], [-6.615, 6.348, -8.412], [-8.709, 2.434, -8.482], [-2.095, 6.347, -8.392], [-4.359, 2.486, -8.428], [-6.519, 6.273, -5.757], [-8.692, 2.509, -5.757], [-2.173, 6.273, -5.757], [-4.346, 2.509, -5.757], [-4.346, 0.0, -4.877], [-6.519, 3.764, -4.877], [0.0, 0.0, -4.877], [-2.173, 3.764, -4.877], [-4.346, 0.0, -2.212], [-6.519, 3.764, -2.212], [0.0, 0.0, -2.212], [-2.173, 3.764, -2.212], [-6.519, 6.273, -1.332], [-8.692, 2.509, -1.332], [-2.173, 6.273, -1.332], [-4.346, 2.509, -1.332], [-6.519, 6.273, 1.332], [-8.692, 2.509, 1.332], [-2.173, 6.273, 1.332], [-4.346, 2.509, 1.332], [-4.346, 0.0, 2.212], [-6.519, 3.764, 2.212], [0.0, 0.0, 2.212], [-2.173, 3.764, 2.212], [-4.346, 0.0, 4.877], [-6.519, 3.764, 4.877], [0.0, 0.0, 4.877], [-2.173, 3.764, 4.877], [-6.519, 6.273, 5.757], [-8.692, 2.509, 5.757], [-2.173, 6.273, 5.757], [-4.346, 2.509, 5.757], [-6.606, 6.319, 8.429], [-8.688, 2.534, 8.444], [-2.204, 6.289, 8.412], [-4.333, 2.502, 8.443], [-2.155, 3.8, 9.273], [-6.517, 3.798, 9.207], [-4.414, -0.009, 9.252], [-0.077, 7.554, 9.396], [-3.895, 6.705, 11.849], [-6.618, 0.759, 11.89], [-8.718, 5.528, 11.868], [-1.073, 0.956, 11.843], [-5.945, 3.992, 11.874], [-2.678, 3.616, 12.0], [-4.309, 4.875, 13.632], [-8.274, 7.398, 13.635], [-2.469, 7.424, 13.764], [-6.294, 2.382, 13.803], [-5.303, 7.429, 13.854], [-7.302, 4.847, 13.831], [-1.444, 4.921, 13.85], [-0.609, 2.404, 13.883], [-3.428, 2.356, 14.026], [-6.307, 6.144, 15.959], [-1.449, 1.136, 16.028], [-8.228, 3.643, 16.011], [-7.281, 1.127, 16.003], [-3.4, 6.145, 16.027], [-0.516, 6.161, 16.02], [-5.348, 3.65, 16.043], [-2.47, 3.639, 16.062], [-4.392, 1.1, 16.064], [-1.465, 4.891, 18.239], [-0.512, 2.381, 18.253], [-8.229, 7.398, 18.222], [-4.383, 4.884, 18.225], [-3.405, 2.378, 18.262], [-2.445, 7.398, 18.237], [-7.278, 4.884, 18.247], [-6.31, 2.381, 18.232], [-5.36, 7.396, 18.253], [-2.434, 3.634, 20.481], [-1.474, 1.128, 20.463], [-0.517, 6.145, 20.474], [-5.346, 3.633, 20.458], [-4.369, 1.126, 20.467], [-3.407, 6.149, 20.462], [-8.243, 3.634, 20.462], [-7.287, 1.119, 20.466], [-6.307, 6.139, 20.45]]}}, {"contact_face": "(100)", "contact_strains_percent": [0.8, -3.0], "area_angstrom2": 98.1, "formula": "Cd41Se50W80", "electron_barrier_eV": -0.21, "hole_barrier_eV": 1.62, "interface_energy_J_per_m2": 2.03, "k_mesh": [4, 2, 1], "largest_force_eV_per_angstrom": 0.058, "relaxation_settled": true, "thickest_mixed_layer_angstrom": 0.0, "contact_atoms": 80, "contact_atoms_over_3.6_angstrom_from_the_semiconductors": 48, "structure_from_the_learned_potential": {"lattice_angstrom": [[-8.692, 0.0, 0.0], [2.173, -11.292, 0.0], [-1.716, -1.025, 39.297]], "species": ["W", "W", "W", "W", "W", "W", "W", "W", "W", "W", "W", "W", "W", "W", "W", "W", "W", "W", "W", "W", "W", "W", "W", "W", "W", "W", "W", "W", "W", "W", "Se", "Se", "Se", "Se", "Se", "Se", "Se", "Cd", "Cd", "Cd", "Cd", "Cd", "Se", "Se", "Se", "Se", "Se", "Se", "Cd", "Cd", "Cd", "Cd", "Cd", "Cd", "Se", "Se", "Se", "Se", "Se", "Se", "Cd", "Cd", "Cd", "Cd", "Cd", "Cd", "Se", "Se", "Se", "Se", "Se", "Se", "Cd", "Cd", "Cd", "Cd", "Cd", "Cd", "Se", "Se", "Se", "Se", "Se", "Se", "Cd", "Cd", "Cd", "Cd", "Cd", "Cd", "Se", "Se", "Se", "Se", "Se", "Se", "Cd", "Cd", "Cd", "Cd", "Cd", "Cd", "Se", "Se", "Se", "Se", "Se", "Se", "Cd", "Cd", "Cd", "Cd", "Cd", "Cd", "Se", "Se", "Se", "Se", "Se", "Se", "Se", "W", "W", "W", "W", "W", "W", "W", "W", "W", "W", "W", "W", "W", "W", "W", "W", "W", "W", "W", "W", "W", "W", "W", "W", "W", "W", "W", "W", "W", "W", "W", "W", "W", "W", "W", "W", "W", "W", "W", "W", "W", "W", "W", "W", "W", "W", "W", "W", "W", "W"], "cartesian_positions_angstrom": [[-6.756, -5.158, -17.759], [-6.751, -0.654, -17.73], [-4.584, -7.42, -17.738], [-2.398, -5.156, -17.751], [-0.226, -2.907, -17.753], [-4.575, -2.904, -17.734], [1.951, -9.681, -17.722], [-0.221, -7.418, -17.729], [-2.401, -9.684, -17.714], [-2.392, -0.648, -17.72], [-2.405, -7.416, -16.188], [-4.563, -5.166, -16.179], [-0.252, -5.143, -16.14], [-6.751, -7.409, -16.108], [-4.562, -9.687, -16.116], [-4.566, -0.653, -16.109], [-0.224, -9.659, -16.098], [-6.744, -2.91, -16.093], [-2.398, -2.917, -16.115], [-0.234, -0.652, -16.073], [-6.745, -5.196, -14.639], [-6.703, -0.599, -14.577], [-4.51, -2.948, -14.547], [-6.7, -9.595, -14.575], [-2.447, -0.636, -14.577], [-0.343, -7.362, -14.513], [-2.48, -5.337, -14.55], [-2.396, -9.56, -14.519], [-4.518, -7.378, -14.491], [-0.262, -2.934, -14.601], [-0.143, -9.739, -13.129], [-4.664, -5.102, -13.014], [-2.423, -7.448, -12.9], [0.603, -5.865, -12.591], [-3.351, -10.951, -12.618], [-5.713, -8.529, -12.537], [-3.449, -1.779, -12.537], [-0.198, -0.8, -12.466], [-6.826, -2.885, -12.452], [-1.494, -3.802, -12.07], [-6.284, -6.527, -10.729], [-4.322, -9.756, -10.502], [-6.483, -3.763, -9.662], [0.045, -0.066, -9.652], [-4.42, -7.523, -9.021], [0.031, -7.5, -9.422], [-2.037, -3.748, -9.421], [-2.201, -11.264, -9.26], [-6.749, -8.935, -8.333], [0.069, -5.03, -8.398], [-1.939, -8.825, -8.323], [-4.267, -4.768, -8.408], [-6.512, -1.321, -8.399], [-2.177, -1.263, -8.427], [-6.519, -8.782, -5.757], [0.0, -5.018, -5.757], [-2.173, -8.782, -5.757], [-4.346, -5.018, -5.757], [-6.519, -1.255, -5.757], [-2.173, -1.255, -5.757], [-4.346, -7.528, -4.877], [-6.519, -3.764, -4.877], [0.0, -7.528, -4.877], [-2.173, -3.764, -4.877], [-4.346, 0.0, -4.877], [0.0, 0.0, -4.877], [-4.346, -7.528, -2.212], [-6.519, -3.764, -2.212], [0.0, -7.528, -2.212], [-2.173, -3.764, -2.212], [-4.346, 0.0, -2.212], [0.0, 0.0, -2.212], [-6.519, -8.782, -1.332], [0.0, -5.018, -1.332], [-2.173, -8.782, -1.332], [-4.346, -5.018, -1.332], [-6.519, -1.255, -1.332], [-2.173, -1.255, -1.332], [-6.519, -8.782, 1.332], [0.0, -5.018, 1.332], [-2.173, -8.782, 1.332], [-4.346, -5.018, 1.332], [-6.519, -1.255, 1.332], [-2.173, -1.255, 1.332], [-4.346, -7.528, 2.212], [-6.519, -3.764, 2.212], [0.0, -7.528, 2.212], [-2.173, -3.764, 2.212], [-4.346, 0.0, 2.212], [0.0, 0.0, 2.212], [-4.346, -7.528, 4.877], [-6.519, -3.764, 4.877], [0.0, -7.528, 4.877], [-2.173, -3.764, 4.877], [-4.346, 0.0, 4.877], [0.0, 0.0, 4.877], [-6.519, -8.782, 5.757], [0.0, -5.018, 5.757], [-2.173, -8.782, 5.757], [-4.346, -5.018, 5.757], [-6.519, -1.255, 5.757], [-2.173, -1.255, 5.757], [-6.456, -8.724, 8.439], [0.016, -5.049, 8.389], [-2.142, -8.867, 8.489], [-4.312, -4.985, 8.42], [-6.698, -1.258, 8.483], [-2.188, -1.276, 8.425], [-6.52, -3.793, 9.22], [-2.119, -3.781, 9.245], [-4.44, -0.138, 9.183], [0.021, -7.562, 9.26], [-4.264, -7.51, 9.281], [2.037, -11.164, 9.391], [0.745, -10.726, 11.859], [0.163, -6.872, 11.865], [-4.13, -6.792, 11.891], [-4.107, -1.522, 11.851], [-6.478, -3.876, 11.965], [-1.792, -3.873, 11.99], [-4.306, -10.536, 11.972], [-4.112, -3.641, 13.499], [-2.094, -1.569, 13.537], [-1.966, -6.038, 13.544], [-6.24, -6.017, 13.55], [-6.126, -1.625, 13.526], [-2.089, -10.87, 13.595], [0.232, -8.589, 13.657], [0.24, -3.899, 13.681], [-4.094, -8.54, 13.685], [-6.253, -10.751, 13.734], [0.234, -1.691, 15.128], [-1.929, -8.45, 15.125], [0.238, -6.181, 15.112], [-6.289, -8.462, 15.134], [-4.115, -6.164, 15.114], [-1.962, -3.915, 15.175], [-6.266, -3.923, 15.189], [-4.096, -10.73, 15.282], [-4.117, -1.676, 15.24], [0.205, -10.734, 15.229], [-1.94, -6.187, 16.74], [-6.289, -6.191, 16.743], [-4.115, -3.944, 16.767], [0.229, -3.935, 16.778], [-1.936, -1.674, 16.793], [-6.3, -1.677, 16.803], [0.229, -8.449, 16.777], [-4.114, -8.443, 16.789], [-1.94, -10.7, 16.813], [-6.295, -10.716, 16.82], [-6.291, -3.937, 18.366], [-4.118, -10.706, 18.403], [0.229, -1.68, 18.371], [-1.941, -3.934, 18.358], [-4.115, -6.192, 18.34], [-6.29, -8.444, 18.351], [0.232, -10.705, 18.389], [-4.114, -1.676, 18.397], [0.23, -6.193, 18.335], [-1.941, -8.444, 18.355], [-6.288, -1.676, 19.992], [-4.116, -8.447, 19.962], [-6.291, -10.708, 19.988], [-1.942, -1.675, 20.0], [-4.116, -3.933, 19.97], [-6.292, -6.188, 19.952], [0.229, -8.446, 19.977], [-1.94, -10.705, 19.996], [0.229, -3.933, 19.979], [-1.942, -6.188, 19.954]]}, "structure_relaxed_in_r2scan": {"lattice_angstrom": [[-8.692, 0.0, 0.0], [2.173, -11.292, 0.0], [-1.684, -0.994, 39.298]], "species": ["W", "W", "W", "W", "W", "W", "W", "W", "W", "W", "W", "W", "W", "W", "W", "W", "W", "W", "W", "W", "W", "W", "W", "W", "W", "W", "W", "W", "W", "W", "Se", "Se", "Se", "Se", "Se", "Se", "Se", "Cd", "Cd", "Cd", "Cd", "Cd", "Se", "Se", "Se", "Se", "Se", "Se", "Cd", "Cd", "Cd", "Cd", "Cd", "Cd", "Se", "Se", "Se", "Se", "Se", "Se", "Cd", "Cd", "Cd", "Cd", "Cd", "Cd", "Se", "Se", "Se", "Se", "Se", "Se", "Cd", "Cd", "Cd", "Cd", "Cd", "Cd", "Se", "Se", "Se", "Se", "Se", "Se", "Cd", "Cd", "Cd", "Cd", "Cd", "Cd", "Se", "Se", "Se", "Se", "Se", "Se", "Cd", "Cd", "Cd", "Cd", "Cd", "Cd", "Se", "Se", "Se", "Se", "Se", "Se", "Cd", "Cd", "Cd", "Cd", "Cd", "Cd", "Se", "Se", "Se", "Se", "Se", "Se", "Se", "W", "W", "W", "W", "W", "W", "W", "W", "W", "W", "W", "W", "W", "W", "W", "W", "W", "W", "W", "W", "W", "W", "W", "W", "W", "W", "W", "W", "W", "W", "W", "W", "W", "W", "W", "W", "W", "W", "W", "W", "W", "W", "W", "W", "W", "W", "W", "W", "W", "W"], "cartesian_positions_angstrom": [[-6.766, -5.172, -17.781], [-6.767, -0.678, -17.773], [-4.593, -7.444, -17.772], [-2.409, -5.184, -17.776], [-0.23, -2.92, -17.785], [-4.588, -2.93, -17.773], [1.936, -9.702, -17.757], [-0.236, -7.436, -17.768], [-2.415, -9.695, -17.76], [-2.404, -0.671, -17.764], [-2.417, -7.432, -16.197], [-4.575, -5.186, -16.188], [-0.266, -5.16, -16.148], [-6.769, -7.432, -16.141], [-4.575, -9.711, -16.147], [-4.584, -0.68, -16.156], [-0.241, -9.678, -16.149], [-6.76, -2.932, -16.094], [-2.409, -2.935, -16.15], [-0.25, -0.683, -16.084], [-6.739, -5.266, -14.674], [-6.674, -0.576, -14.645], [-4.468, -2.961, -14.594], [-6.739, -9.594, -14.617], [-2.504, -0.59, -14.638], [-0.37, -7.418, -14.538], [-2.485, -5.351, -14.583], [-2.377, -9.594, -14.528], [-4.522, -7.432, -14.518], [-0.309, -2.974, -14.667], [-0.138, -9.723, -13.088], [-4.652, -5.106, -13.035], [-2.429, -7.462, -12.907], [0.585, -5.794, -12.623], [-3.3, -11.095, -12.616], [-5.698, -8.57, -12.539], [-3.319, -1.725, -12.534], [-0.165, -0.765, -12.639], [-6.83, -2.858, -12.633], [-1.574, -3.875, -12.134], [-6.276, -6.522, -10.837], [-4.222, -9.731, -10.593], [-6.472, -3.754, -9.621], [0.063, -0.048, -9.616], [-4.43, -7.509, -9.045], [0.058, -7.491, -9.392], [-2.04, -3.765, -9.41], [-2.187, -11.235, -9.2], [-6.709, -8.942, -8.361], [0.101, -5.014, -8.417], [-1.976, -8.753, -8.356], [-4.28, -4.778, -8.43], [-6.519, -1.304, -8.425], [-2.136, -1.256, -8.478], [-6.519, -8.782, -5.757], [0.0, -5.018, -5.757], [-2.173, -8.782, -5.757], [-4.346, -5.018, -5.757], [-6.519, -1.255, -5.757], [-2.173, -1.255, -5.757], [-4.346, -7.528, -4.877], [-6.519, -3.764, -4.877], [0.0, -7.528, -4.877], [-2.173, -3.764, -4.877], [-4.346, 0.0, -4.877], [0.0, 0.0, -4.877], [-4.346, -7.528, -2.212], [-6.519, -3.764, -2.212], [0.0, -7.528, -2.212], [-2.173, -3.764, -2.212], [-4.346, 0.0, -2.212], [0.0, 0.0, -2.212], [-6.519, -8.782, -1.332], [0.0, -5.018, -1.332], [-2.173, -8.782, -1.332], [-4.346, -5.018, -1.332], [-6.519, -1.255, -1.332], [-2.173, -1.255, -1.332], [-6.519, -8.782, 1.332], [0.0, -5.018, 1.332], [-2.173, -8.782, 1.332], [-4.346, -5.018, 1.332], [-6.519, -1.255, 1.332], [-2.173, -1.255, 1.332], [-4.346, -7.528, 2.212], [-6.519, -3.764, 2.212], [0.0, -7.528, 2.212], [-2.173, -3.764, 2.212], [-4.346, 0.0, 2.212], [0.0, 0.0, 2.212], [-4.346, -7.528, 4.877], [-6.519, -3.764, 4.877], [0.0, -7.528, 4.877], [-2.173, -3.764, 4.877], [-4.346, 0.0, 4.877], [0.0, 0.0, 4.877], [-6.519, -8.782, 5.757], [0.0, -5.018, 5.757], [-2.173, -8.782, 5.757], [-4.346, -5.018, 5.757], [-6.519, -1.255, 5.757], [-2.173, -1.255, 5.757], [-6.455, -8.76, 8.418], [-0.003, -5.08, 8.377], [-2.165, -8.898, 8.456], [-4.329, -4.999, 8.405], [-6.723, -1.259, 8.467], [-2.208, -1.259, 8.416], [-6.545, -3.799, 9.227], [-2.133, -3.776, 9.237], [-4.472, -0.145, 9.262], [0.008, -7.622, 9.255], [-4.279, -7.533, 9.286], [2.028, -11.182, 9.483], [0.68, -10.707, 11.879], [0.161, -6.91, 11.793], [-4.113, -6.801, 11.864], [-4.093, -1.524, 11.828], [-6.469, -3.884, 11.952], [-1.762, -3.871, 11.957], [-4.28, -10.566, 11.974], [-4.063, -3.651, 13.491], [-2.095, -1.606, 13.54], [-1.987, -6.007, 13.534], [-6.232, -6.038, 13.548], [-6.091, -1.71, 13.544], [-2.043, -10.856, 13.559], [0.258, -8.535, 13.656], [0.247, -3.888, 13.688], [-4.072, -8.538, 13.668], [-6.249, -10.7, 13.721], [0.253, -1.666, 15.117], [-1.915, -8.43, 15.107], [0.247, -6.16, 15.125], [-6.27, -8.427, 15.13], [-4.1, -6.146, 15.11], [-1.931, -3.894, 15.167], [-6.255, -3.92, 15.174], [-4.086, -10.722, 15.224], [-4.097, -1.664, 15.216], [0.223, -10.711, 15.199], [-1.921, -6.178, 16.749], [-6.277, -6.18, 16.757], [-4.094, -3.929, 16.757], [0.248, -3.92, 16.776], [-1.914, -1.651, 16.784], [-6.279, -1.664, 16.783], [0.25, -8.423, 16.774], [-4.097, -8.421, 16.768], [-1.926, -10.685, 16.783], [-6.275, -10.693, 16.797], [-6.272, -3.924, 18.346], [-4.099, -10.69, 18.363], [0.25, -1.661, 18.345], [-1.919, -3.918, 18.34], [-4.097, -6.176, 18.336], [-6.271, -8.432, 18.337], [0.251, -10.689, 18.357], [-4.097, -1.659, 18.363], [0.247, -6.18, 18.328], [-1.924, -8.434, 18.333], [-6.27, -1.659, 19.966], [-4.096, -8.434, 19.946], [-6.274, -10.695, 19.964], [-1.923, -1.662, 19.975], [-4.096, -3.919, 19.953], [-6.275, -6.176, 19.944], [0.247, -8.434, 19.96], [-1.922, -10.691, 19.963], [0.252, -3.919, 19.965], [-1.923, -6.17, 19.944]]}}], "notes_on_the_results": {"notes": ["in cells 1, 2 and 3 the two interfaces together are rich in the semiconductor's anions, as the search could choose among a face's endings and add atoms; a real contact with fewer to draw on could have another barrier", "the chemical potentials given are in the middle of the range that the two crystals allow; the search could add or remove atoms at those, as if from a reservoir, and the interface energy includes what that gained; had the two crystals been their only source, with pure elements left over, the same cells would give about 2.4 J/m², or less if those elements reacted in turn", "at electron barriers under 0.16 eV the Fermi level is inside r²SCAN's own conduction band, whose electrons may hold the barrier up", "the calculated gap is 0.2 to 0.4 eV narrower than the measured one"]}, "run_times": ["structure search with the learned potential PET-MAD, 4 runs (115 to 181 atoms): 409 to 902 s each on 16 vCPUs (AMD EPYC).", "r²SCAN relaxation in our DFT code, 2 runs (171 to 174 atoms): 321 to 360 s each on 60 vCPUs (AMD EPYC).", "r²SCAN single point in our DFT code (174 atoms): 438 s on 60 vCPUs (AMD EPYC).", "r²SCAN relaxation in our DFT code (115 atoms): 273 s on 16 vCPUs (AMD EPYC).", "r²SCAN single point in our DFT code (115 atoms): 265 s on 16 vCPUs (AMD EPYC).", "r²SCAN single point in our DFT code (171 atoms): 201 s on 60 vCPUs (AMD EPYC)."]}